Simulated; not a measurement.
{"formula": "Ba3Ga2NbO9", "space_group": "P-3m1", "property": "relaxed structure and formation energy", "method": {"name": "r²SCAN", "program": "dft", "known_error": "On oxides and halides in our tests, it missed measured formation enthalpies by 0.07 eV per atom and volumes by 1% on average. Its competing phases and elements may have used any of our builds. Put on one zero, their energies agreed within 0.13 meV per atom in nine of ten, but about one magnetic run in fifty ended in another state."}, "notes": ["A learned potential took the relaxation's first steps, and DFT finished it. No distortion of lower symmetry was looked for, except any that an order of spins or orbitals brings, so the crystal may be unstable against one.", "The hull is built from a list of measured and predicted phases of these elements, in the same method. Most of those were relaxed by a learned potential and then loosely by DFT, which in a few left the potential's cell as it was.", "In our tests the cohesive energies of 22 transition metals missed by 0.4 eV per atom on average, and a compound carries its elements' errors in proportion.", "The states at the Fermi level are averaged over about 0.1 eV.", "A label such as Ba1 counts that element's sites, in the structure's order.", "The formation energy is relative to bcc Ba, α-Ga, bcc Nb and O₂ molecules.", "Our list of phases has no other structure of this formula, so none was compared.", "r²SCAN can give a metal moments that are too large, or that the real one lacks, and can choose the wrong order."], "caution": "Some of these results are doubtful; see the notes after them.", "values": {"formation_energy_eV_per_atom": -2.675, "energy_above_hull_meV_per_atom": 68, "cohesive_energy_eV_per_atom": 5.59, "band_gap_eV": 0.0, "states_at_fermi_level_per_eV_per_atom": 0.21, "unenhanced_sommerfeld_coefficient_mJ_per_K2_per_mol_of_atoms": 0.5, "density_g_per_cm3": 6.69, "volume_Å3_per_atom": 13.04, "magnetic_order": "ferromagnetic", "kind_of_order_is_decided_in_this_method": false, "net_moment_μB_per_formula_unit": 1.0, "dimensions_of_bonding": 3, "is_polar": false, "nearest_neighbours_Å": {"Nb–O": 2.0, "Ga–O": 2.01, "Ba–O": 2.82}, "neighbours": {"Ba1": "12 O (6 at 2.84 and 6 at 2.86 Å) [BaO₁₂ cuboctahedron]", "Ba2": "12 O (3 at 2.82, 6 at 2.84 and 3 at 2.89 Å) [BaO₁₂ cuboctahedron]", "Ga": "6 O (3 at 2.01 and 3 at 2.03 Å) [GaO₆ octahedron]", "Nb": "6 O at 2.00 Å [NbO₆ octahedron]", "O1": "2 Ga at 2.03 Å (180° apart) and 4 Ba (2 at 2.82 and 2 at 2.84 Å)", "O2": "1 Nb at 2.00 Å, 1 Ga at 2.01 Å (Nb–O–Ga 180°) and 4 Ba (2 at 2.84, 1 at 2.86 and 1 at 2.89 Å)"}, "shortest_distances_of_other_pairs_Å": {"Ba–Ga": 3.45, "Ba–Nb": 3.49, "Ba–Ba": 4.0}, "lowest_mixture_of_other_formulas": [{"formula": "Ba2GaNbO6", "space_group": "Fm-3m", "share_of_atoms": 0.667, "formation_energy_eV_per_atom": -2.943, "structure_is_from": "Alexandria"}, {"formula": "BaGa2O4", "space_group": "Cmc2_1", "share_of_atoms": 0.233, "formation_energy_eV_per_atom": -2.454, "structure_is_by_analogy": true}, {"formula": "BaO2", "space_group": "I4/mmm", "share_of_atoms": 0.1, "formation_energy_eV_per_atom": -2.087, "structure_is_from": "the Materials Project"}], "energy_above_that_mixture_meV_per_atom": 68}, "structure": {"cell": {"a": 5.671, "c": 7.026}, "sites": [["Ba", "1a", 0, 0, 0], ["Ba", "2d", "1/3", "2/3", 0.3268], ["Ga", "2d", "1/3", "2/3", 0.8298], ["Nb", "1b", 0, 0, 0.5], ["O", "3e", 0.5, 0, 0], ["O", "6i", 0.1658, 0.8342, 0.6645]], "relaxed_in": "r²SCAN", "before_relaxation": {"source": "a calculated one from the Alexandria database", "space_group": "P-3m1", "cell": {"a": 5.758, "c": 7.11}, "sites": [["Ba", "1a", 0, 0, 0], ["Ba", "2d", "1/3", "2/3", 0.3259], ["Ga", "2d", "1/3", "2/3", 0.8322], ["Nb", "1b", 0, 0, 0.5], ["O", "3e", 0.5, 0, 0], ["O", "6i", 0.166, 0.834, 0.6649]]}}, "notes_on_the_results": {"notes": ["Through its 12 O, Ba1 shares faces with 6 Ba, 6 Ga and 2 Nb, and corners with 12 Ba. Through its 12 O, Ba2 shares faces with 6 Ba, 5 Ga and 3 Nb, and corners with 12 Ba. Through its 6 O, Ga shares faces with 8 Ba, and corners with 3 Ga (Ga–O–Ga 180°) and 3 Nb. Through its 6 O, Nb shares faces with 8 Ba, and corners with 6 Ga.", "The magnetic order is undecided, since the lowest states are too close to rank with confidence.", "Its Fermi level lies about 0.3 eV below a gap of about 3.5 eV, with 1 hole between them for every 15 atoms. The crystal's carriers and moments are those of holes in its anions' p bands. A functional without exact exchange spreads such holes too far, and so can a hybrid on the same symmetric structure. A real crystal would probably trap them, on single anions or in bonds between two, and not be a magnetic metal."]}, "run_times": {"relaxation_and_ground_state": ["The learned potential PET-MAD, first guess at the structure, which DFT may not use (15 atoms): 9 s on 4 vCPUs (AMD EPYC).", "r²SCAN single point, 3 runs (15 atoms): from 9 s (144 k-points, light settings) to 16 s (144 k-points, spin-polarised, light settings) on 4 vCPUs (AMD EPYC), summing to 39 s.", "r²SCAN single point, 8 runs (spin-polarised): from 12 s (15 atoms, 144 k-points, light settings) to 41 s (30 atoms, 72 k-points, light settings) on 16 vCPUs, summing to 3.2 min.", "r²SCAN relaxation (15 atoms, 243 k-points, spin-polarised, 7 steps): 18 s on 16 vCPUs (AMD EPYC).", "r²SCAN single point with band energies, 2 runs (15 atoms, 486 k-points, spin-polarised): 14 s (bands at 6 k-points) and 22 s (bands at 131 k-points) on 16 vCPUs.", "Together these used 70 vCPU-minutes."]}}